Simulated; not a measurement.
{"material": "amorphous Ga₄₀In₃₁Hf₂₉ oxide", "nominal_atomic_percent": {"Ga": 15.12, "Hf": 10.96, "In": 11.72, "O": 62.19}, "how_its_cells_were_made": "The learned potential PET-MAD-S 1.6 cooled 6 melts of about 100 atoms (starting temperature 3700 to 4500 K) at 82 to 98 K/ps, with its pressure corrected to DFT's, to 45% of their starting temperature, and then to 300 K in a few ps. VASP, in r²SCAN+rVV10 without spin, then relaxed each glass's atoms and volume at 0 K. Springs kept the hot anions from pairing. So fast a quench leaves more disorder than a real glass has, and the composition may really crystallise or unmix.", "cell": "Number 3 of 6. One cell's values scatter about the glass's.", "atoms_in_the_cell": {"Ga": 14, "Hf": 11, "In": 12, "O": 61}, "structure": {"method": "A learned potential's quench, last relaxed in r²SCAN+rVV10 by our DFT code.", "cubic_cell_side_angstrom": 10.813, "positions_angstrom": {"Ga": [[9.27, 6.24, 7.55], [4.41, 7.1, 8.26], [8.29, 1.38, 3.07], [7.24, 1.7, 8.39], [2.29, 5.55, 2.78], [2.25, 0.06, 6.71], [0.02, 5.71, 5.0], [7.01, 6.76, 9.31], [8.34, 9.5, 10.5], [7.47, 6.9, 5.4], [4.34, 8.81, 5.87], [6.71, 9.36, 3.86], [9.36, 9.27, 4.54], [1.46, 4.04, 10.58]], "Hf": [[5.22, 9.96, 9.97], [3.17, 2.78, 3.41], [9.86, 3.19, 8.39], [0.12, 9.65, 1.48], [5.64, 1.21, 5.46], [10.17, 10.78, 7.6], [10.19, 6.61, 0.02], [2.55, 7.58, 0.4], [7.26, 9.36, 7.5], [4.55, 5.01, 5.68], [4.3, 9.83, 2.3]], "In": [[0.05, 2.1, 4.86], [7.19, 4.03, 0.13], [6.48, 3.88, 3.34], [9.71, 1.64, 0.28], [4.48, 1.93, 0.76], [1.79, 3.77, 6.93], [7.67, 7.09, 1.96], [4.22, 2.65, 8.58], [1.85, 8.44, 4.08], [1.84, 0.86, 9.66], [10.19, 3.93, 2.29], [1.31, 7.69, 7.7]], "O": [[3.38, 6.49, 1.75], [8.23, 10.46, 3.68], [2.23, 8.81, 6.14], [3.89, 8.72, 4.04], [1.01, 6.58, 3.66], [2.8, 7.35, 9.11], [5.43, 5.96, 9.21], [5.63, 2.92, 10.13], [6.84, 0.02, 9.07], [7.59, 7.22, 7.55], [3.35, 0.97, 2.46], [6.78, 5.25, 1.82], [4.26, 6.92, 6.42], [0.52, 0.31, 5.92], [7.22, 2.21, 4.32], [1.74, 3.84, 2.29], [8.84, 1.5, 7.43], [1.1, 5.86, 6.49], [10.4, 7.01, 8.73], [5.17, 8.86, 8.05], [9.01, 10.67, 0.92], [9.14, 8.23, 0.87], [6.34, 8.49, 5.56], [3.92, 0.59, 9.61], [6.93, 0.04, 6.35], [9.31, 6.49, 5.74], [6.1, 8.55, 2.33], [10.68, 3.09, 6.62], [4.11, 8.83, 0.36], [4.75, 3.02, 4.9], [10.66, 1.33, 9.16], [0.03, 9.34, 3.52], [10.26, 4.15, 4.28], [10.52, 3.53, 0.26], [9.62, 5.87, 1.8], [0.64, 8.29, 0.1], [9.18, 9.36, 6.34], [5.54, 0.1, 0.94], [5.5, 10.79, 3.81], [0.82, 0.46, 0.66], [4.8, 3.32, 2.26], [0.85, 4.1, 8.82], [6.43, 5.42, 4.96], [4.03, 10.73, 6.12], [8.25, 2.59, 9.73], [8.19, 7.87, 3.91], [3.74, 4.33, 7.37], [8.12, 2.75, 1.73], [3.29, 4.98, 4.23], [1.27, 10.02, 8.24], [5.85, 2.25, 7.34], [1.26, 5.82, 0.24], [8.23, 5.89, 10.34], [8.61, 4.63, 7.97], [9.02, 9.58, 8.79], [2.16, 9.08, 1.99], [2.78, 2.78, 10.43], [2.06, 2.57, 5.03], [10.13, 1.7, 2.98], [6.85, 8.47, 10.1], [2.44, 1.73, 7.7]]}}, "density": {"method": "The volume that VASP's r²SCAN+rVV10 gave after the learned potential's quench.", "known_error": "It was 4% from the measured density (root mean square) in 45 oxide glasses and dense films.", "g_per_cm3": 6.95}, "thermal_conductivity": {"method": "Calculated by the harmonic theory of Allen and Feldman, in r²SCAN+rVV10 without spin, by our plane-wave PAW DFT code. That relaxed the cell's atoms again at its volume, to 0.003 eV/Å, and found its force constants by perturbation theory, at 500 eV and Γ. They were interpolated to 4×4×4 wavevectors, with the long-ranged forces of the Born charges. A mode's diffusivity sums its couplings to the others by the heat flux, and we gave that sum's delta function a Gaussian's standard deviation of 1.1 meV, which is four spacings of the lower half of the modes. The modes have Bose–Einstein statistics, and the structure is frozen at every temperature. Anharmonicity, the long free paths of sound waves, any electrons' heat and a film's interfaces are left out.", "known_error": "It usually reads low, and it failed its check on films. For about 55 bulk oxide glasses at room temperature, it gave a median 0.8 of the measured value, and 0.65 to 1.1 for eight in ten. About a quarter of those were measured as diffusivities, which we multiplied by our own heat capacities. For 19 oxide and nitride films the median was 0.8 too, but that range was 0.5 to 1.6, and it predicted the changes between one laboratory's films no better than assuming none. In–Zn and In–Ga–Zn oxides read 0.45 to 0.75, and no oxide of Hf or Zr could be checked. Other temperatures are nearly unchecked, and the cold values can be much lower still, as Si₃N₄'s was at 100 K.", "at_300_k_w_per_m_k": 0.736, "along_x_y_and_z_at_300_k_w_per_m_k": [0.763, 0.674, 0.77], "by_temperature_w_per_m_k": {"100 K": 0.405, "150 K": 0.534, "200 K": 0.625, "250 K": 0.69, "300 K": 0.736, "400 K": 0.792, "500 K": 0.824, "600 K": 0.842}}, "dielectric_response": {"method": "Perturbation theory in r²SCAN+rVV10 by our DFT code, on a shifted 2×2×2 mesh, with the ions' part from the harmonic modes at Γ. One soft mode can dominate that part in a cell.", "known_error": "These weren't themselves checked against measurements. In 356 oxide cells both constants were a median 2% above those of a method in VASP, whose static constant erred by about 25% against measured oxides. That one was 1.6 to 1.8 times too high for five of nine films with much La or Zr, and only 0.4 to 0.6 of the four highest measured constants, those of Nb₂O₅, SrTa₂O₆, LaLuO₃ and a bismuth borate.", "electronic_dielectric_constant": 3.98, "static_dielectric_constant": 17.9, "mean_born_charges_e": {"Ga": 2.98, "Hf": 4.8, "In": 3.29, "O": -2.2}}, "run_times": ["r²SCAN+rVV10 relaxation, perturbation theory with a field and Allen–Feldman sums in our DFT code (98 atoms): 737 s on 16 vCPUs (Intel Xeon)."]}